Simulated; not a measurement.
{"material": "amorphous Si₃N₄", "defect": "Co in place of Si", "method": "These results are calculated by density functional theory, in the hybrid HSE06 unless a key names another functional. The film is modelled by 6 periodic cells, with no surface, which were chosen from 32 for a low energy, a wide gap and few dangling bonds. First learned NEP potentials quenched them from the melt at about 20 K/ps and a chosen density, with springs against gas molecules, and the learned PET-MAD-S 1.6 annealed those. r²SCAN then aged each by keeping whichever of over 100 local disturbances lowered it, and r²SCAN+rVV10 relaxed it to zero stress. Plain r²SCAN then relaxed its atoms once more. Each site is a random Si atom of a cell. The film only relaxes about the defect, and isn't melted or annealed with it, so an impurity that was there during growth may be bonded otherwise. Our plane-wave PAW DFT code relaxed each charge at fixed volume and spin, first in r²SCAN (500 eV) from distorted starts and from the neighbouring charges' structures, and then in HSE06 (450 eV) from the best of those, at Γ. Spin–orbit coupling and zero-point motion are left out. Charged cells have Kumagai and Oba's correction, and vertical levels that of Gake et al., both in our own code, with the film's dielectric constants from perturbation theory in r²SCAN, at Γ in one to three of its cells.", "known_error": "In our tests, mostly on vacancies, H and main-group guests in oxides and nitrides, a site's thermodynamic level in HSE06 moved by 0.05 eV in VASP at the same structures (root mean square), by 0.2 in a cell four times as large, and by 0.2 with 60% more starts, which moved a mean of six sites by 0.1. Most hardly moved, and a few by 1 eV or more. Those starts moved HSE06's vertical levels by 0.4 eV, and formation energies in both HSE06 and r²SCAN by 0.2, apart from two sites in Si₃N₄. Where we compared them, HSE06's gaps of such cells lay from about 1.5 eV under measured ones (SiO₂ and AlN) to about 1 over (Nb₂O₅), so whether a level near an edge is in a real film's gap isn't settled.", "check_against_measurements": "We found no measured level of an identified defect in an amorphous nitride. In HSE06, eleven vertical levels in amorphous oxides were 0.9 eV from measured absorption, photoemission and detrapping energies (root mean square), which misses our bar of 0.6, though an absorption also has the attraction that these leave out. The error in a change was 1.2 eV, against 2.1 for predicting none. HSE06's thermodynamic levels in two silicate glasses failed against redox potentials in melts: under 80% of pairs were in order, and changes were worse than predicting none. A melt compensates each charge and these cells don't, and the errors follow the defect's charge, by about 1 eV for each unit.", "definitions": "A level is the Fermi level at which two relaxed charges are equal in energy, whatever barrier lies between them. A vertical level keeps the atoms of its first charge, and has no attraction between electron and hole. Each method's edges are its own highest filled and lowest empty levels of the same cell with nothing added. They can be tail states, and they and the film's own traps can lie on the miscoordinated atoms that a fast quench leaves. U is the level at which a charge gains an electron less that at which it loses one. It is given only at sites where every carrier is on or beside the defect, and the spin on the Co changes in both steps with no bond between anions made or broken, so its mean needn't be the difference of the mean levels. A carrier counts as spread if under about half of it lies in a sphere of 15 atoms' volume. So small a cell can't hold a shallow, hydrogen-like state. A state with no unpaired electron is spin-restricted. Each method has its own state of each charge, which is the lowest that it found, except that one with a spread carrier has to be 0.7 eV lower to count, and one with a carrier trapped elsewhere 0.5 eV. Charges that weren't tried can be lower, as the film itself can trap further carriers. A bond is any contact within 0.45 Å of the covalent radii's sum that no third atom bridges at over 80°. Formation energies have the Fermi level at the method's own valence edge, and exchange atoms with fcc Co and Si. They leave out what the glass itself gained, where undoing the defect shows a gain. If the Co held all the change, its formal valence would be the charge plus 4. An atom's spin or share is that in its Voronoi cell.", "charges_tried": ["+1", "0", "−1", "−2", "−3"], "site": "3 of 6", "place_angstrom": [2.07, 6.41, 9.5], "bonds_of_the_Si_that_was_there_in_r2scan": "N at 1.69, N at 1.71, N at 1.74, N at 1.78 Å", "the_host_cells_atoms_by_number_of_bonds_in_r2scan": {"N": {"2": 2, "3": 58, "4": 4}, "Si": {"4": 46, "5": 2}}, "structure_before_relaxing_made_from_the_r2scan_host": {"lattice_angstrom": [[10.363, -0.041, -0.136], [-0.044, 10.863, -0.003], [-0.137, -0.004, 10.615]], "positions_angstrom": {"N1": [3.04, 2.51, 8.43], "N2": [-0.09, 9.05, 1.24], "N3": [1.96, 9.87, 6.26], "N4": [-0.07, 11.38, 4.75], "N5": [0.28, 3.41, 8.57], "N6": [6.81, 1.57, 6.49], "N7": [0.49, 6.35, 8.91], "N8": [5.92, 7.85, 3.99], "N9": [4.31, 0.57, 6.84], "N10": [3.05, 3.86, 4.14], "N11": [4.93, 1.54, 4.39], "N12": [10.06, 4.34, 0.41], "N13": [9.51, 6.53, 1.94], "N14": [2.11, 1.58, 4.83], "N15": [7.26, 5.48, 0.38], "N16": [8.99, 7.84, 4.51], "N17": [4.69, 0.67, 9.92], "N18": [4.78, 9.0, 10.05], "N19": [0.64, 0.8, 7.42], "N20": [9.69, 5.72, 6.24], "N21": [2.15, 7.24, 5.91], "N22": [6.83, 2.34, 9.8], "N23": [4.6, 6.34, 0.4], "N24": [0.63, 3.12, 2.92], "N25": [9.13, 1.8, 0.97], "N26": [2.05, 4.66, 6.71], "N27": [8.69, 7.51, 9.84], "N28": [7.23, 5.23, 6.66], "N29": [8.1, 3.93, 2.38], "N30": [4.66, 8.51, 6.81], "N31": [4.69, 3.41, 6.43], "N32": [3.4, 6.92, 8.5], "N33": [0.88, 5.75, 4.14], "N34": [4.54, 5.79, 5.53], "N35": [4.69, 3.61, 0.44], "N36": [1.81, 2.39, 0.62], "N37": [10.05, 8.76, 7.19], "N38": [7.55, 8.2, 1.79], "N39": [2.55, 10.18, 0.77], "N40": [6.65, 3.65, 4.76], "N41": [8.69, -0.62, 2.88], "N42": [6.31, 1.79, 1.8], "N43": [3.6, 1.41, 2.37], "N44": [8.1, 1.71, 3.92], "N45": [7.56, 7.81, 6.54], "N46": [8.73, 0.95, 8.56], "N47": [0.87, 8.62, 3.64], "N48": [9.04, 2.95, 6.47], "N49": [3.75, 7.38, 2.89], "N50": [0.96, 0.48, 2.42], "N51": [7.62, 5.99, 4.08], "N52": [3.59, 9.48, 4.52], "N53": [2.67, 10.45, 8.66], "N54": [5.63, 10.14, 2.57], "N55": [8.56, 5.0, 8.76], "N56": [6.17, 7.05, 8.76], "N57": [2.23, 7.42, 0.35], "N58": [7.39, 10.55, 0.2], "N59": [5.56, 5.2, 2.7], "N60": [2.22, 4.71, 9.71], "N61": [8.18, 10.38, 5.86], "N62": [0.71, 9.08, 9.41], "N63": [2.53, 4.99, 1.76], "N64": [6.62, 9.94, 8.14], "Si65": [9.86, 1.98, 7.73], "Si66": [3.51, 10.14, 10.1], "Si67": [7.54, 6.21, 9.46], "Si68": [3.42, 2.16, 3.93], "Si69": [7.61, 0.29, 7.33], "Si70": [-0.07, 7.1, 3.56], "Si71": [3.61, 1.02, 8.36], "Si72": [1.25, 0.56, 5.87], "Si73": [4.93, 6.43, 3.76], "Si74": [6.28, 8.32, 7.52], "Si75": [5.98, 10.22, 9.72], "Si76": [1.0, 5.84, 5.91], "Si77": [5.22, 0.94, 2.8], "Si78": [3.81, 9.92, 6.21], "Si79": [7.52, 7.58, 3.44], "Si80": [2.05, 8.69, 4.9], "Si81": [8.7, 0.21, 4.36], "Si82": [7.75, 2.52, 5.39], "Si83": [1.98, 3.71, 8.28], "Si84": [8.74, 4.54, 7.14], "Si85": [10.15, 4.77, 9.37], "Si86": [2.92, 3.82, 0.46], "Si87": [9.01, 7.86, 0.9], "Si88": [2.27, 0.89, 1.43], "Si89": [0.0, 9.91, 2.71], "Si90": [6.99, 4.6, 3.44], "Si91": [5.61, 5.08, 0.93], "Si92": [0.8, 1.6, 3.7], "Si93": [5.21, 1.77, 6.05], "Si94": [1.71, 4.5, 3.22], "Si95": [7.26, 9.9, 1.81], "Si96": [1.07, 9.98, 7.97], "Si97": [3.63, 7.11, 6.8], "Si98": [0.2, 2.86, 1.2], "Si99": [5.88, 4.57, 6.0], "Si100": [3.42, 4.32, 5.73], "Si101": [7.94, 2.22, 2.23], "Si102": [5.66, 2.2, 0.15], "Si103": [3.22, 6.58, 1.46], "Si104": [8.75, 5.05, 1.27], "Si105": [8.83, 8.81, 6.04], "Si106": [4.71, 7.31, 9.63], "Si107": [1.38, 8.93, 0.37], "Si108": [10.0, 7.84, 8.69], "Si109": [8.15, 6.4, 5.68], "Si110": [8.03, 1.26, 10.16], "Si111": [4.7, 8.87, 3.36], "Co112": [2.07, 6.41, 9.5]}}, "gap_in_hse06_ev": 4.19, "gap_in_r2scan_ev": 3.3, "levels": [{"charges": "+1/0", "above_valence_edge_in_hse06_ev": 0.53, "below_conduction_edge_in_hse06_ev": 3.66, "above_valence_edge_in_r2scan_ev": -0.26, "notes_on_hse06": ["Here a carrier lies mainly on the film's atoms beyond the defect's first neighbours at charge +1, in a trap that the film has anyway or that the defect made."]}, {"charges": "0/−1", "above_valence_edge_in_hse06_ev": 0.63, "below_conduction_edge_in_hse06_ev": 3.56, "above_valence_edge_in_r2scan_ev": 0.7}, {"charges": "−1/−2", "above_valence_edge_in_hse06_ev": 2.18, "below_conduction_edge_in_hse06_ev": 2.0, "above_valence_edge_in_r2scan_ev": 1.87}, {"charges": "−2/−3", "above_valence_edge_in_hse06_ev": 4.66, "below_conduction_edge_in_hse06_ev": -0.48, "above_valence_edge_in_r2scan_ev": 3.76, "notes_on_hse06": ["Here it lies above the conduction edge, so charge −3 is at best metastable."]}], "vertical_levels": [{"from_charge": "0", "to_charge": "−1", "above_valence_edge_in_hse06_ev": 1.4, "below_conduction_edge_in_hse06_ev": 2.79}, {"from_charge": "−1", "to_charge": "0", "above_valence_edge_in_hse06_ev": 0.13, "below_conduction_edge_in_hse06_ev": 4.06}, {"from_charge": "−1", "to_charge": "−2", "above_valence_edge_in_hse06_ev": 2.79, "below_conduction_edge_in_hse06_ev": 1.39}, {"from_charge": "−2", "to_charge": "−1", "above_valence_edge_in_hse06_ev": 1.32, "below_conduction_edge_in_hse06_ev": 2.87}, {"from_charge": "−3", "to_charge": "−2", "above_valence_edge_in_hse06_ev": 3.72, "below_conduction_edge_in_hse06_ev": 0.47}], "u_by_charge_in_hse06_ev": {"−1": 1.55, "−2": 2.48}, "states_in_hse06": [{"charge": "+1", "unpaired_electrons": 4, "carriers": "some trapped elsewhere in the film", "lowest_of_the_charges_tried_at_fermi_levels": "below 0.53 eV", "formation_energy_in_r2scan_ev": 5.43, "correction_included_in_hse06_ev": 0.28, "bonds_of_the_added_Co": "N at 1.78, N at 1.83, N at 1.87, N at 1.92 Å", "atoms_with_most_spin": [{"atom": "Co112", "spin": 2.56}, {"atom": "N22", "spin": 0.8, "from_the_added_atom_angstrom": 6.3, "bonds": "Si at 1.71, Si at 1.73 Å"}, {"atom": "N32", "spin": 0.25, "from_the_added_atom_angstrom": 1.8, "bonds": "Si at 1.71, Si at 1.75, Co at 1.83 Å"}, {"atom": "N57", "spin": 0.17, "from_the_added_atom_angstrom": 1.9, "bonds": "Si at 1.68, Si at 1.68, Co at 1.92 Å"}], "other_minima": [{"uncorrected_energy_over_this_in_hse06_ev": 0.04, "unpaired_electrons": 2}, {"uncorrected_energy_over_this_in_hse06_ev": 0.8, "unpaired_electrons": 0, "carriers": "on or beside the defect"}, {"uncorrected_energy_over_this_in_hse06_ev": 0.9, "unpaired_electrons": 2, "carriers": "on or beside the defect"}], "unpaired_electrons_tried_in_either_method": [0, 2, 4], "starts": {"HSE06": 9, "r²SCAN": 22}, "largest_force_ev_per_angstrom": 0.038, "relaxed_positions_of_atoms_that_moved_over_0.15_angstrom": {"N22": [6.91, 2.4, 9.97], "N32": [3.57, 6.81, 8.39], "N57": [2.17, 7.52, 0.51], "N60": [1.99, 4.66, 9.7], "Si85": [10.3, 4.71, 9.43]}}, {"charge": "0", "unpaired_electrons": 1, "carriers": "on or beside the defect", "lowest_of_the_charges_tried_at_fermi_levels": "above 0.53 eV and below 0.63 eV", "formation_energy_in_r2scan_ev": 5.17, "bonds_of_the_added_Co": "N at 1.77, N at 1.81, N at 1.81, N at 1.88 Å", "atoms_with_most_spin": [{"atom": "Co112", "spin": 1.11}], "other_minima": [{"uncorrected_energy_over_this_in_hse06_ev": -0.09, "unpaired_electrons": 3, "carriers": "some trapped elsewhere in the film"}, {"uncorrected_energy_over_this_in_hse06_ev": 0.33, "unpaired_electrons": 5}], "unpaired_electrons_tried_in_either_method": [1, 3, 5], "starts": {"HSE06": 3, "r²SCAN": 19}, "largest_force_ev_per_angstrom": 0.02, "relaxed_positions_of_atoms_that_moved_over_0.15_angstrom": {"N32": [3.53, 6.78, 8.41], "N57": [2.15, 7.51, 0.53], "N60": [2.05, 4.67, 9.69], "Si85": [10.31, 4.75, 9.41], "Co112": [2.19, 6.47, 9.58]}}, {"charge": "−1", "unpaired_electrons": 4, "carriers": "on or beside the defect", "lowest_of_the_charges_tried_at_fermi_levels": "above 0.63 eV and below 2.18 eV", "formation_energy_in_r2scan_ev": 5.87, "correction_included_in_hse06_ev": 0.16, "bonds_of_the_added_Co": "N at 1.82, N at 1.86, N at 1.91, N at 1.96 Å", "atoms_with_most_spin": [{"atom": "Co112", "spin": 2.98}, {"atom": "N7", "spin": 0.28, "from_the_added_atom_angstrom": 1.8, "bonds": "Si at 1.70, Si at 1.75, Co at 1.82 Å"}, {"atom": "N32", "spin": 0.19, "from_the_added_atom_angstrom": 1.9, "bonds": "Si at 1.68, Si at 1.73, Co at 1.86 Å"}, {"atom": "N60", "spin": 0.16, "from_the_added_atom_angstrom": 1.9, "bonds": "Si at 1.71, Si at 1.73, Co at 1.91, Si at 2.18 Å"}], "other_minima": [{"uncorrected_energy_over_this_in_hse06_ev": 0.09, "unpaired_electrons": 2}], "unpaired_electrons_tried_in_either_method": [0, 2, 4], "starts": {"HSE06": 2, "r²SCAN": 16}, "largest_force_ev_per_angstrom": 0.039, "relaxed_positions_of_atoms_that_moved_over_0.15_angstrom": {"N32": [3.62, 6.79, 8.38], "N57": [2.2, 7.54, 0.51], "N60": [2.06, 4.64, 9.71]}}, {"charge": "−2", "unpaired_electrons": 3, "carriers": "on or beside the defect", "lowest_of_the_charges_tried_at_fermi_levels": "above 2.18 eV", "formation_energy_in_r2scan_ev": 7.74, "correction_included_in_hse06_ev": 0.77, "bonds_of_the_added_Co": "N at 1.89, N at 1.92, N at 1.96, N at 2.00 Å", "atoms_with_most_spin": [{"atom": "Co112", "spin": 2.57}, {"atom": "N7", "spin": 0.1, "from_the_added_atom_angstrom": 1.9, "bonds": "Si at 1.67, Si at 1.73, Co at 1.89 Å"}], "unpaired_electrons_tried_in_either_method": [1, 3], "starts": {"HSE06": 1, "r²SCAN": 16}, "largest_force_ev_per_angstrom": 0.036, "relaxed_positions_of_atoms_that_moved_over_0.15_angstrom": {"N32": [3.7, 6.73, 8.34], "N57": [2.19, 7.59, 0.57], "N60": [2.0, 4.61, 9.72], "Si85": [10.33, 4.8, 9.38], "Co112": [2.17, 6.55, 9.49]}}, {"charge": "−3", "unpaired_electrons": 2, "carriers": "on or beside the defect", "formation_energy_in_r2scan_ev": 11.5, "correction_included_in_hse06_ev": 1.73, "bonds_of_the_added_Co": "N at 1.95, N at 2.05, N at 2.06, N at 2.06 Å", "atoms_with_most_spin": [{"atom": "Co112", "spin": 1.87}], "other_minima": [{"uncorrected_energy_over_this_in_hse06_ev": -0.48, "unpaired_electrons": 2, "carriers": "some trapped elsewhere in the film"}, {"uncorrected_energy_over_this_in_hse06_ev": -0.29, "unpaired_electrons": 4, "carriers": "some trapped elsewhere in the film"}], "unpaired_electrons_tried_in_either_method": [0, 2, 4], "starts": {"HSE06": 3, "r²SCAN": 19}, "largest_force_ev_per_angstrom": 0.042, "relaxed_positions_of_atoms_that_moved_over_0.15_angstrom": {"N7": [0.58, 6.35, 8.44], "N27": [8.89, 7.4, 9.87], "N32": [3.8, 6.53, 8.3], "N33": [0.97, 5.81, 4.0], "N55": [8.72, 4.98, 8.79], "N56": [6.34, 7.14, 8.87], "N57": [2.07, 7.56, 0.72], "N60": [1.97, 4.64, 9.73], "Si76": [0.99, 6.03, 6.72], "Si85": [10.44, 4.76, 9.36], "Si97": [3.78, 7.06, 6.76], "Co112": [2.22, 6.69, 9.62]}}]}